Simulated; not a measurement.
{"series": "Exchange of NEtMe in V(NEtMe)4 with a co-reactant, in the gas", "what_changes": "the co-reactant", "about": "These values are gathered from the members' own records, and the series may have further members that aren't given here. A pair of members is compared in the methods that have both. The methods disagree on it if two put it in opposite orders, each by more than any stated margin, and it's otherwise too close to tell if one is within that margin. Signs are counted likewise. A percentage is null where the mean size is within the margin. Agreement between methods doesn't show that they're right.", "quantities": [{"quantity": "the reaction's enthalpy at 298 K, in kJ/mol", "methods_and_checks": ["Single points, in Gaussian bases, on PBE0-D3(BJ) structures, with shared vibrational and spin–orbit terms. CCSD(T) is in a triple-zeta basis, with MP2's correction to quadruple zeta. A member may never have been made. The check that follows covers only the members that are marked as within it. On 30 measured exchange enthalpies (nearly all the mean, per ligand, of replacing all of a centre's halides, methyls or hydrides with HF or water), ωB97M-V is off by a mean of 5 kJ/mol (11%), and passes the marks that were set beforehand."], "members": [{"member": "HF, which leaves F on the centre and gives H–NEtMe", "ωB97M-V": -80.4, "PBE0-D3(BJ)": -76.1, "r²SCAN-D4": -85.1, "ωB97M(2)": -73.1}, {"member": "NH3, which leaves NH2 on the centre and gives H–NEtMe", "ωB97M-V": 14.6, "PBE0-D3(BJ)": 16.5, "r²SCAN-D4": 17.1, "ωB97M(2)": 19.9}, {"member": "H2O, which leaves OH on the centre and gives H–NEtMe", "ωB97M-V": -31.1, "PBE0-D3(BJ)": -27.7, "r²SCAN-D4": -32.5, "ωB97M(2)": -25.7}], "agreement": {"margin": 4.0, "all methods": {"on_each_member's_sign": {"agree": 3, "disagree": 0}, "on_each_pair's_order": {"agree": 3, "disagree": 0}}, "PBE0-D3(BJ) against ωB97M-V": {"on_each_member's_sign": {"agree": 3, "disagree": 0}, "on_each_pair's_order": {"agree": 3, "disagree": 0}, "mean_difference": 3.2, "mean_absolute_difference_as_percent_of_the_mean_size": 7.6, "mean_absolute_difference_in_changes_between_members_as_percent_of_their_mean_size": 2.5}, "r²SCAN-D4 against ωB97M-V": {"on_each_member's_sign": {"agree": 3, "disagree": 0}, "on_each_pair's_order": {"agree": 3, "disagree": 0}, "mean_difference": -1.2, "mean_absolute_difference_as_percent_of_the_mean_size": 6.8, "mean_absolute_difference_in_changes_between_members_as_percent_of_their_mean_size": 7.6}, "ωB97M(2) against ωB97M-V": {"on_each_member's_sign": {"agree": 3, "disagree": 0}, "on_each_pair's_order": {"agree": 3, "disagree": 0}, "mean_difference": 6.0, "mean_absolute_difference_as_percent_of_the_mean_size": 14.3, "mean_absolute_difference_in_changes_between_members_as_percent_of_their_mean_size": 2.1}}}, {"quantity": "the saddle point's enthalpy over the separate reactants at 298 K, in kJ/mol", "methods_and_checks": ["Single points, in Gaussian bases, on PBE0-D3(BJ) structures, with shared vibrational and spin–orbit terms. CCSD(T) is in a triple-zeta basis, with MP2's correction to quadruple zeta. A member may never have been made. The check that follows covers only the members that are marked as within it. A check on 9 measured activation energies (of β-hydride elimination from alkyls of B, Al and Ga, and of the decay of SiH4, Si2H6 and GeH4) missed its marks, as only 5 gave a saddle in PBE0. With ωB97M-V added for such saddles, 9 of the same cases give one, and ωB97M-V is off by a mean of 10 kJ/mol (6.3%), and most on Si2H6, whose saddle lies under its products. Its changes between like molecules are 83% off, and too few are clear for a verdict. Any complex of the two reactants isn't calculated here. Where a Lewis acid meets a base such as NH3 or H2O, the barrier from their complex can be higher by 100 kJ/mol or more."], "members": [{"member": "HF, which leaves F on the centre and gives H–NEtMe", "note": "The saddle lies below the separate reactants, which first bind to each other.", "ωB97M-V": -34.1, "PBE0-D3(BJ)": -37.2, "r²SCAN-D4": -45.8, "ωB97M(2)": -35.8}, {"member": "NH3, which leaves NH2 on the centre and gives H–NEtMe", "ωB97M-V": 65.5, "PBE0-D3(BJ)": 62.0, "r²SCAN-D4": 55.3, "ωB97M(2)": 58.6}, {"member": "H2O, which leaves OH on the centre and gives H–NEtMe", "ωB97M-V": 11.6, "PBE0-D3(BJ)": 12.0, "r²SCAN-D4": 0.5, "ωB97M(2)": 6.7}], "agreement": {"margin": 4.0, "all methods": {"on_each_member's_sign": {"agree": 2, "disagree": 0, "too_close_to_tell": 1}, "on_each_pair's_order": {"agree": 3, "disagree": 0}}, "PBE0-D3(BJ) against ωB97M-V": {"on_each_member's_sign": {"agree": 3, "disagree": 0}, "on_each_pair's_order": {"agree": 3, "disagree": 0}, "mean_difference": -2.07, "mean_absolute_difference_as_percent_of_the_mean_size": 6.3, "mean_absolute_difference_in_changes_between_members_as_percent_of_their_mean_size": 3.9}, "r²SCAN-D4 against ωB97M-V": {"on_each_member's_sign": {"agree": 2, "disagree": 0, "too_close_to_tell": 1}, "on_each_pair's_order": {"agree": 3, "disagree": 0}, "mean_difference": -11.0, "mean_absolute_difference_as_percent_of_the_mean_size": 29.7, "mean_absolute_difference_in_changes_between_members_as_percent_of_their_mean_size": 1.5}, "ωB97M(2) against ωB97M-V": {"on_each_member's_sign": {"agree": 3, "disagree": 0}, "on_each_pair's_order": {"agree": 3, "disagree": 0}, "mean_difference": -4.5, "mean_absolute_difference_as_percent_of_the_mean_size": 12.1, "mean_absolute_difference_in_changes_between_members_as_percent_of_their_mean_size": 5.2}}}]}